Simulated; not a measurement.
{"material": "amorphous Si₉₃N₇ at 2.336 g/cm³", "nominal_atomic_percent": {"N": 7.0, "Si": 93.0}, "how_its_cells_were_made": "Learned potentials (NEPs) cooled 6 melts of about 101 atoms (starting temperature 2100 to 2400 K) at 3.7 to 230 K/ps, at the stated density. Of several coolings of each, the amorphous one of lowest energy was annealed by the learned potential PET-MAD. The amorphous ones were 4 from NEP89 and 2 from the NEP fitted to PBEsol. VASP, in r²SCAN+rVV10 without spin, then relaxed each glass's atoms at 0 K. Springs hindered gas molecules from forming while it was hot. The density is an input. So fast a quench leaves far more dangling bonds than a real film has, and the composition may really crystallise or unmix.", "cell": "Number 5 of 6. One cell's values scatter about the glass's.", "atoms_in_the_cell": {"N": 8, "Si": 95}, "structure": {"method": "A learned potential's quench, last relaxed in r²SCAN+rVV10 by our DFT code.", "cubic_cell_side_angstrom": 12.549, "positions_angstrom": {"N": [[7.13, 9.99, 0.57], [6.04, 10.59, 2.94], [2.24, 10.31, 1.07], [1.7, 7.51, 0.75], [4.79, 11.37, 0.41], [2.41, 8.38, 3.23], [4.48, 8.71, 1.27], [1.79, 2.37, 9.28]], "Si": [[12.38, 12.55, 0.39], [4.9, 1.69, 1.95], [10.42, 5.78, 10.86], [0.87, 11.04, 1.92], [11.75, 2.04, 1.61], [1.56, 5.53, 7.52], [9.38, 11.74, 4.0], [11.49, 11.65, 8.66], [7.3, 11.89, 2.93], [1.99, 5.75, 0.78], [5.06, 2.98, 9.89], [2.31, 1.18, 12.55], [8.2, 6.65, 5.5], [3.54, 8.37, 10.1], [2.42, 11.18, 6.88], [0.42, 0.92, 4.95], [8.08, 8.66, 12.53], [5.07, 4.66, 6.02], [7.01, 7.91, 7.12], [8.35, 4.79, 10.1], [3.73, 11.82, 5.06], [10.06, 2.07, 0.05], [11.21, 5.97, 0.58], [0.17, 4.39, 1.56], [9.96, 0.42, 9.89], [5.56, 10.09, 1.31], [12.03, 9.12, 11.02], [3.89, 5.49, 2.16], [9.93, 12.24, 12.27], [3.36, 1.93, 8.58], [11.36, 9.89, 5.79], [5.33, 6.27, 7.72], [11.01, 1.04, 3.67], [3.56, 12.06, 8.69], [5.05, 3.81, 1.11], [8.57, 7.73, 3.44], [8.58, 2.84, 6.51], [3.86, 2.6, 6.32], [7.36, 8.21, 10.31], [8.95, 8.24, 8.58], [11.98, 9.25, 2.32], [0.43, 11.3, 10.48], [3.85, 5.91, 4.47], [3.18, 7.22, 8.07], [6.55, 1.48, 10.88], [1.3, 4.07, 9.35], [5.71, 11.2, 8.28], [0.76, 7.87, 3.64], [9.86, 6.03, 2.51], [7.41, 0.86, 7.05], [2.64, 8.87, 6.52], [0.23, 5.54, 3.61], [8.5, 11.51, 6.19], [7.45, 6.87, 1.46], [5.37, 0.95, 5.71], [6.53, 10.12, 6.31], [2.59, 4.99, 11.22], [2.68, 10.65, 10.38], [0.12, 11.83, 6.59], [7.37, 4.38, 1.21], [2.62, 1.66, 2.42], [8.12, 3.14, 11.83], [1.82, 4.93, 5.19], [10.15, 9.58, 3.69], [11.49, 4.09, 9.62], [8.48, 10.3, 9.96], [7.61, 0.03, 9.28], [2.73, 8.72, 1.55], [5.55, 9.09, 9.2], [5.11, 7.08, 0.97], [11.37, 2.08, 10.69], [9.89, 10.26, 7.64], [3.76, 3.07, 11.83], [7.78, 11.68, 0.65], [0.0, 7.95, 0.44], [7.26, 4.44, 5.31], [5.75, 0.28, 0.21], [12.12, 6.79, 7.45], [11.12, 7.58, 9.46], [10.19, 5.86, 6.5], [9.62, 4.2, 8.12], [2.1, 2.64, 4.68], [3.11, 11.4, 12.55], [0.46, 8.31, 5.93], [1.93, 12.32, 3.58], [6.4, 1.37, 3.66], [9.77, 2.79, 4.47], [1.03, 1.25, 10.5], [7.77, 3.28, 3.32], [4.49, 6.46, 11.24], [3.65, 8.28, 4.48], [5.17, 10.11, 4.38], [9.96, 9.83, 11.74], [10.72, 4.9, 4.41], [5.97, 5.25, 9.77]]}}, "density": {"method": "It's an input.", "g_per_cm3": 2.34}, "pressure": {"method": "The static pressure at that density, in r²SCAN+rVV10 by our DFT code.", "known_error": "It was within 1.5 GPa of VASP's in 19 films. It depends on the quench, and isn't a prediction of a deposited film's stress.", "gpa": -1.3}, "thermal_conductivity": {"method": "Calculated by the harmonic theory of Allen and Feldman, in r²SCAN+rVV10 without spin, by our plane-wave PAW DFT code. That relaxed the cell's atoms again at its volume, to 0.003 eV/Å, and found its force constants by perturbation theory, at 500 eV and the k-point (¼, ¼, ¼). They were interpolated to 4×4×4 wavevectors. The long-ranged forces of the Born charges are left out in this cell, where the filled and empty levels at that k-point, which may be a defect's, lie within 0.5 eV, and the levels there are smeared by 0.05 eV. A mode's diffusivity sums its couplings to the others by the heat flux, and we gave that sum's delta function a Gaussian's standard deviation of 1.1 meV, which is four spacings of the lower half of the modes. The modes have Bose–Einstein statistics, and the structure is frozen at every temperature. Anharmonicity, the long free paths of sound waves, any electrons' heat and a film's interfaces are left out.", "known_error": "It failed its check, and can read far too low. For 17 films of silicon nitride, silicon and carbon at room temperature, it gave a median 0.7 of the measured value, and 0.4 to 1.0 for eight in ten. It told them apart no better than one constant does. Hydrogenated silicon came out at a third of the measured value, and a bulk diamond-like carbon at under a tenth. Three carbon films read 0.8 to 1.5 at room temperature, and 0.4 to 0.9 at 100 K.", "cautions": ["Some of these results are doubtful; see the notes after them."], "at_300_k_w_per_m_k": 0.768, "along_x_y_and_z_at_300_k_w_per_m_k": [0.802, 0.747, 0.756], "by_temperature_w_per_m_k": {"100 K": 0.457, "150 K": 0.605, "200 K": 0.689, "250 K": 0.738, "300 K": 0.768, "400 K": 0.801, "500 K": 0.818, "600 K": 0.827}, "notes_on_the_results": {"cautions": ["In this cell, halving or doubling the Gaussian changes the value at 100 K by 14%."]}}, "run_times": ["r²SCAN+rVV10 relaxation, perturbation theory and Allen–Feldman sums in our DFT code (103 atoms): 1,808 s on 16 vCPUs (AMD EPYC)."]}